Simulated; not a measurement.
{"formula": "KAm2NbO6", "space_group": "C2/m", "property": "effective masses", "method": {"name": "r²SCAN without spin–orbit coupling or phonons, as the bare bands' conductivity masses, averaged over each edge's carriers at 300 K", "program": "The DFT code and BoltzTraP2 26.3.1"}, "notes": ["A carrier's mass is the harmonic mean over directions.", "The distance to the next band is the least at one k-point, among the states within 0.1 eV of the edge.", "The moments are held in their order, which a real crystal may have lost at 300 K. Another order, even of nearly the same energy, can halve or double a heavy mass.", "Values are capped at 50 mₑ. A heavier mass is only rough, and the interpolation's noise can make it far too light.", "In reality an actinide's 5f bands are much changed by spin–orbit coupling and by correlation, which are left out, so the figures for any edge that is made of them are only a rough guide.", "The remaining notes are on the crystal's structure and ground state.", "Nearly all the compounds of Am from which the hull is built are copies of like elements' compounds, so a missing competing phase is likelier than usual.", "A partly filled 5f shell has several states in r²SCAN, and a calculation can end in one that is up to 0.1 eV per atom above the lowest, with another gap and another ranking of the magnetic orders. In our tests against measurement, r²SCAN bound trivalent americium too weakly, by about 0.8 eV for each Am atom, and tetravalent by 0.4. So it can make americium divalent where it really isn't.", "The ground state's moments on americium are the spins alone, without the orbital moments that spin–orbit coupling brings. In trivalent americium, the usual kind, the orbital moment cancels the spin, so americium may really have no moment.", "r²SCAN puts the filled 5f levels of americium too high and the empty ones too low, so the real gap may be much wider than r²SCAN's, as it was by 1.5 to 2 eV in our tests of three dioxides.", "The ground state's band edges weren't searched for again with spin–orbit coupling, so its gap with that may be too wide. The ground state's two gaps alone don't show whether spin–orbit coupling has inverted the bands.", "With spin–orbit coupling a gap in r²SCAN is usually too narrow, unless the bands are inverted, so it needn't be nearer the real one than the gap without.", "r²SCAN can choose the wrong magnetic order, or give one to a crystal that really has none."], "caution": "Some of these results are doubtful; see the notes after them.", "values": {"electron_mass_mₑ": 9.5, "electron_masses_by_direction_mₑ": {"along a": 4.6, "along b": 10, "normal to the ab plane": "over 50"}, "electron_density_of_states_mass_mₑ": 5.9, "effective_density_of_conduction_states_at_300_K_per_cm3": 3.6e+20, "distance_to_the_next_conduction_band_of_its_spin_eV": 0.05, "hole_mass_mₑ": 13, "hole_masses_by_direction_mₑ": {"along b": 4.6, "along a": 49, "normal to the ab plane": "over 50"}, "hole_density_of_states_mass_mₑ": 12, "effective_density_of_valence_states_at_300_K_per_cm3": 1e+21, "distance_to_the_next_valence_band_of_its_spin_eV": 0.0}, "structure": {"cell": {"a": 12.511, "b": 5.665, "c": 8.746, "beta": 105.95}, "sites": [["K", "4i", 0.1157, 0, 0.4798], ["Am", "4i", 0.1302, 0, 0.93], ["Am", "4i", 0.4112, 0, 0.796], ["Nb", "4i", 0.3412, 0, 0.2947], ["O", "4g", 0, 0.2494, 0], ["O", "4i", 0.3259, 0, 0.4973], ["O", "8j", 0.0469, 0.2666, 0.7106], ["O", "8j", 0.2354, 0.2361, 0.166]], "relaxed_in": "r²SCAN", "starting_structure": "a guess, made by putting other elements into another crystal's structure, with its cell estimated from like compounds, by learned potentials and a fit to DFT's volumes"}, "ground_state": {"method": "r²SCAN", "program": "dft", "energy_above_hull_meV_per_atom": 0, "magnetic_order": "antiferromagnetic"}, "notes_on_the_results": {"notes": ["Spin–orbit coupling, which is left out, takes much of r²SCAN's gap, so the real masses may be far from these, and even several times lighter.", "Electrons: 4.62 mₑ along a, 10.2 along b and over 100000 normal to the ab plane, with a harmonic mean of 9.54. Their density-of-states mass, with all bands and valleys, is 5.91 mₑ. At the edge's own wavevector, the next band of its spin lies 0.22 eV higher. Among the states within 0.1 eV of the edge, that vertical distance falls to about 0.05 eV.", "Holes: 4.60 mₑ along b, 49.1 along a and 1800 normal to the ab plane, with a harmonic mean of 12.6. Their density-of-states mass, with all bands and valleys, is 11.7 mₑ. At the edge's own wavevector, the next band of its spin lies 0.01 eV lower. Among the states within 0.1 eV of the edge, that vertical distance falls to zero.", "The gap of these bands, 0.53 eV, is well under HSE06's, 2.95, so their edges may be other states than the real ones, or have other shapes.", "The magnetic cell is twice as large as the crystal's primitive cell. That folds the bands, so the next band can be the same one, brought from another wavevector."], "on_the_method": {"known_error": "We have no test on magnets or on bands as narrow as its electrons' and holes', whose masses depend strongly on the functional, and whose real carriers often hop as small polarons."}}, "run_times": {"this_property": ["r²SCAN single point with band energies, 7 runs (40 atoms, 80 k-points, spin-polarised): from 4.0 min (bands at 1 k-point) to 12 min (bands at 160 k-points) on 16 vCPUs (Intel Xeon), summing to 54 min.", "BoltzTraP2, band interpolation and Boltzmann transport (40 atoms, 28 bands, 136 irreducible k-points): 5 s on 4 vCPUs (AMD EPYC).", "Together these used 15 vCPU-hours."]}}